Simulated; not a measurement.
{"formula": "MgMnF4", "space_group": "P2_1/c", "property": "dielectric response", "method": {"name": "r²SCAN+U (U = 1.7 eV on Mn) finite displacements for the vibrations and the Born charges, by forces and Berry phases, and HSE06 perturbation theory for the electronic permittivity, at 0 K, in its magnetic order", "program": "dft", "known_error": "In our tests of this method on magnetic insulators in which HSE06 gave a value, most of them with a U, the electronic permittivity was typically 5% from the measured one (12 crystals, whose mean errors reached 10%), and the static one typically 7% (15, many measured at room temperature, whose mean errors reached 21%)."}, "notes": ["Perturbation theory here doesn't take r²SCAN with spin, so the electronic permittivity is HSE06's, on the same structure.", "The indices and the reflectance, at normal incidence, hold well below the gap and above the vibrations, and the polarisability is by Clausius and Mossotti's relation. A single permittivity is a mean over directions, and the single index and the reflectance follow from the mean electronic permittivity. The principal indices are listed lowest first, and the birefringence is their spread.", "Tensors have x along a and y in the plane of a and b, and a Born tensor is that of the atom at its site's listed position, with a row for each direction of the field. An element's sites are numbered in the structure's order.", "The listed frequencies are harmonic, at Γ and transverse, with each degenerate set given once. Stability away from Γ wasn't calculated.", "The remaining notes are on the crystal's structure and ground state.", "In our tests on five chlorides and bromides, the gap in r²SCAN with a U was up to 1.5 eV too narrow. We have tested no fluoride, whose gap may be several eV too narrow.", "r²SCAN+U can choose the wrong magnetic order, or give one to a crystal that really has none."], "values": {"static_permittivity": 6.48, "electronic_permittivity": 2.1, "ionic_permittivity": 4.38, "refractive_index": 1.45, "principal_refractive_indices": [1.441, 1.446, 1.465], "birefringence": 0.024, "reflectance_below_the_gap": 0.034, "electronic_polarisability_Å3_per_formula_unit": 4.61, "static_permittivity_tensor": [[6.71, 0, -0.54], [0, 6.81, 0], [-0.54, 0, 5.93]], "electronic_permittivity_tensor": [[2.09, 0, 0.03], [0, 2.09, 0], [0.03, 0, 2.13]], "born_charges_e": [{"site": "Mg", "mean": 2.06, "tensor": [[2.11, 0.11, 0.1], [0.04, 1.99, -0.11], [0.11, -0.01, 2.08]]}, {"site": "Mn", "mean": 2.29, "tensor": [[2.21, 0.1, 0.08], [0.14, 2.28, 0], [0.08, -0.11, 2.4]]}, {"site": "F1", "mean": -1.07, "tensor": [[-1.14, 0.24, -0.1], [0.25, -1.03, -0.09], [-0.09, -0.09, -1.06]]}, {"site": "F2", "mean": -1.1, "tensor": [[-1.02, -0.27, 0.02], [-0.26, -1.11, 0.25], [0, 0.26, -1.18]]}], "infrared_active_frequencies_cm-1": [113, 116, 140, 154, 157, 179, 190, 232, 236, 294, 316, 335, 340, 356, 368, 410, 415, 431, 435, 475, 476], "permittivity_that_each_adds": [0.13, 0.3, 0.02, 0.48, 0.59, 0.03, 0.04, 0.39, 0.27, 0.62, 0.0, 0.05, 0.19, 0.22, 0.11, 0.24, 0.21, 0.25, 0.1, 0.03, 0.11], "other_optical_frequencies_cm-1": [70, 172, 176, 256, 263, 268, 304, 312, 369, 407, 415, 496], "highest_polar_longitudinal_frequency_cm-1": 586}, "measured": ["Measured on MgMnF4 (phase not stated): refractive index 1.42 (at 589 nm, middle principal value).", "Measured on MgMnF4 (phase not stated): refractive index 1.452 (at 589 nm, greatest principal value)."], "structure": {"cell": {"a": 5.688, "b": 4.787, "c": 5.672, "beta": 111.6}, "sites": [["Mg", "2a", 0, 0, 0], ["Mn", "2d", 0.5, 0, 0.5], ["F", "4e", 0.1367, 0.2054, 0.3331], ["F", "4e", 0.3374, 0.6767, 0.6328]], "relaxed_in": "r²SCAN+U (U = 1.7 eV on Mn)", "starting_structure": "a calculated one from the Alexandria database"}, "ground_state": {"method": "r²SCAN+U", "program": "dft", "energy_above_hull_meV_per_atom": 7, "magnetic_order": "antiferromagnetic"}, "notes_on_the_results": {"notes": ["Of the 4.38 that the ions add to the mean permittivity, 0.62 comes from the vibration at 294 cm⁻¹ (kinetic energy 53% F, 36% Mn and 11% Mg), 0.59 from that at 157 cm⁻¹ (64% F and 34% Mn) and 0.48 from that at 154 cm⁻¹ (85% F and 14% Mn). The lowest vibration that adds 0.1 or more is at 113 cm⁻¹ (57% Mn and 34% F), and adds 0.13. The polar vibrations' mean frequency, weighted by what each adds and taken over inverse squares, is 201 cm⁻¹.", "The lowest optical vibration's kinetic energy is 100% F, and the highest one's 100% F.", "The structure's symmetry forbids piezoelectricity.", "For comparison, the crystal was relaxed again and calculated wholly in PBEsol, with a U of 3.9 eV on Mn. Its volume there is 0.9% larger. Its gap on the k-mesh is then 4.24 eV. That gives a mean electronic permittivity of 2.26 and a static one of 6.92, with the lowest vibration at 71 cm⁻¹. That relaxation, and any run in PBEsol with phonons or Berry phases, count in this record's times, but not in its values."]}, "run_times": {"this_property": ["r²SCAN+U finite-difference Γ-point phonons with their ground state (24 atoms, 36 k-points, spin-polarised): 2.1 min on 16 vCPUs (AMD EPYC).", "r²SCAN+U single point with Berry-phase polarisation, 19 runs (24 atoms, 60 k-points, spin-polarised): 12 to 74 s each on 16 vCPUs, summing to 7.3 min.", "HSE06 single point (24 atoms, 8 k-points, spin-polarised): 17 s on 16 vCPUs (AMD EPYC).", "HSE06 DFPT permittivity and Born charges with their ground state (24 atoms, 8 k-points, further k-points of its own for the field's response, spin-polarised): 3.2 min on 16 vCPUs (AMD EPYC).", "PBEsol+U single point (24 atoms, 36 k-points, spin-polarised): 16 s on 4 vCPUs (AMD EPYC).", "PBEsol+U single point (24 atoms, 144 k-points, spin-polarised): 13 s on 16 vCPUs (AMD EPYC).", "PBEsol+U relaxation (24 atoms, 36 k-points, spin-polarised, 5 steps): 11 s on 16 vCPUs (AMD EPYC).", "PBEsol+U single point with band energies, 2 runs (24 atoms, 144 k-points, spin-polarised): 28 s (bands at 94 k-points) and 29 s (bands at 18 k-points) on 16 vCPUs.", "PBEsol+U DFPT Γ-point phonons, permittivity and Born charges with their ground state (24 atoms, 36 k-points, further k-points of its own for the field's response, spin-polarised): 69 s on 16 vCPUs (AMD EPYC).", "Together these used 4.1 vCPU-hours."]}}